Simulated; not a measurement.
{"formula": "BaAl2GeO6", "space_group": "C2/c", "property": "electric field gradients and quadrupole couplings", "method": {"name": "r²SCAN", "program": "dft", "known_error": "In our tests on 74 crystals, 83 quadrupole couplings of various elements lay typically 10% from the measured ones, and within 25% four times in five, though small ones can be far off."}, "notes": ["The gradients are for atoms at rest. Vzz is the tensor's principal value of largest size. A coupling is the size of eQVzz/h, for the isotope's tabulated quadrupole moment Q (Stone, IAEA, INDC(NDS)-0833, 2021). A site's number counts its element's sites in the structure's order.", "The remaining notes are on the crystal's structure and ground state.", "The gap in r²SCAN is typically 20 to 30% too narrow, by our tests."], "caution": "Some of these results are doubtful; see the notes after them.", "values": {"sites": {"Ba": {"Vzz_1e21_V_per_m2": 10.0, "asymmetry": 0.58, "isotope": "137Ba", "quadrupole_coupling_size_MHz": 57.1, "highest_NQR_line_MHz": 30.1}, "Al": {"Vzz_1e21_V_per_m2": 1.89, "asymmetry": 0.82, "Vzz_axis": "at 63° to its shortest bond (to O)", "isotope": "27Al", "quadrupole_coupling_size_MHz": 6.71, "highest_NQR_line_MHz": 1.83}, "Ge": {"Vzz_1e21_V_per_m2": -5.96, "asymmetry": 0.52, "isotope": "73Ge", "quadrupole_coupling_size_MHz": 28.2, "highest_NQR_line_MHz": 4.6}, "O1": {"Vzz_1e21_V_per_m2": 9.58, "asymmetry": 0.27, "isotope": "17O", "quadrupole_coupling_size_MHz": 5.93, "highest_NQR_line_MHz": 1.75}, "O2": {"Vzz_1e21_V_per_m2": 8.76, "asymmetry": 0.26, "isotope": "17O", "quadrupole_coupling_size_MHz": 5.42, "highest_NQR_line_MHz": 1.61}, "O3": {"Vzz_1e21_V_per_m2": 3.88, "asymmetry": 0.31, "isotope": "17O", "quadrupole_coupling_size_MHz": 2.4, "highest_NQR_line_MHz": 0.707}}}, "structure": {"cell": {"a": 8.97, "b": 11.464, "c": 5.766, "beta": 108.39}, "sites": [["Ba", "4e", 0, 0.1568, 0.25], ["Al", "8f", 0.2409, 0.4242, 0.1517], ["Ge", "4e", 0, 0.7031, 0.25], ["O", "8f", 0.0478, 0.3709, 0.026], ["O", "8f", 0.1532, 0.2056, 0.7321], ["O", "8f", 0.2019, 0.0135, 0.0861]], "relaxed_in": "r²SCAN", "starting_structure": "a calculated one from the Alexandria database"}, "ground_state": {"method": "r²SCAN", "program": "dft", "energy_above_hull_meV_per_atom": 54, "magnetic_order": "none"}, "notes_on_the_results": {"notes": ["By Löwdin's projections, Al's p orbital along the axis of Vzz holds 0.38 electrons, and the two across it 0.41 each on average. These counts move charge from anions to cations, so they compare only between sites with like neighbours, and to about 0.03 electron. In our tests an imbalance of under 0.2 electron followed the gradient poorly.", "Where the asymmetry is near 1, Vzz's sign and axis say little."]}, "run_times": {"this_property": ["r²SCAN single point with electric field gradients (20 atoms, 150 k-points): 12 s on 16 vCPUs (Intel Xeon).", "r²SCAN single point (20 atoms, 150 k-points): 12 s on 16 vCPUs (AMD EPYC).", "Together these used 6.4 vCPU-minutes."]}}